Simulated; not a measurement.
{"formula": "Sc4CoPt2", "space_group": "R-3m", "property": "electric field gradients and quadrupole couplings", "method": {"name": "r²SCAN", "program": "dft", "known_error": "These runs use the DFT code's usual PAW data, as the ground state did."}, "notes": ["The gradients are for atoms at rest. Vzz is the tensor's principal value of largest size. A coupling is the size of eQVzz/h, for the isotope's tabulated quadrupole moment Q (Stone, IAEA, INDC(NDS)-0833, 2021). A site's number counts its element's sites in the structure's order.", "Spin–orbit coupling is left out, which can move the gradients at and beside Pt. In our tests it moved some heavy elements' by next to nothing, and Bi's in Bi₂Se₃ by over half.", "We haven't compared a gradient at Pt with measurement, so the known error doesn't cover it.", "The gradients are those of the magnetic state, whose order, uneven filling of the orbitals or slight distortion can give a site a gradient or an asymmetry that the structure's symmetry forbids. Where it makes a site's atoms differ, the largest is given. An NQR line leaves out the hyperfine field of that order, which would split it.", "The remaining notes are on the crystal's structure and ground state.", "r²SCAN puts the magnetic metals Cr, Fe and Co too low in energy beside many of their compounds, so one that has been made can seem unstable, most of all where that element is among its competing phases.", "r²SCAN can give a metal moments that are too large, or that the real one lacks, and can choose the wrong order."], "caution": "Some of these results are doubtful; see the notes after them.", "values": {"sites": {"Sc1": {"Vzz_1e21_V_per_m2": -2.63, "asymmetry": 0.02, "isotope": "45Sc", "quadrupole_coupling_size_MHz": 14.0, "highest_NQR_line_MHz": 2.99}, "Sc2": {"Vzz_1e21_V_per_m2": 2.61, "asymmetry": 0.03, "isotope": "45Sc", "quadrupole_coupling_size_MHz": 13.9, "highest_NQR_line_MHz": 2.97}, "Co": {"Vzz_1e21_V_per_m2": 0.53, "asymmetry": 0.83, "isotope": "59Co", "quadrupole_coupling_size_MHz": 5.4, "highest_NQR_line_MHz": 1.07}, "Pt": {"Vzz_1e21_V_per_m2": -1.82, "asymmetry": 0.12, "Vzz_axis": "at 16° to its shortest bond (to Sc)"}}}, "structure": {"cell": {"a": 4.548, "c": 22.213}, "sites": [["Sc", "6c", 0, 0, 0.125], ["Sc", "6c", 0, 0, 0.3759], ["Co", "3a", 0, 0, 0], ["Pt", "6c", 0, 0, 0.2516]], "relaxed_in": "r²SCAN", "starting_structure": "a calculated one from the Alexandria database"}, "ground_state": {"method": "r²SCAN", "program": "dft", "energy_above_hull_meV_per_atom": 27, "magnetic_order": "antiferromagnetic"}, "notes_on_the_results": {"notes": ["At Pt, a coarser mesh of k-points changes the gradient by 8%.", "By Löwdin's projections in the DFT code, Pt's d orbitals hold 8.98 electrons, and dxy + dx²−y² − (dxz + dyz)/2 − dz² is 0.00, with z along the axis of Vzz. These counts move charge from anions to cations, so they compare only between sites with like neighbours, and to about 0.03 electron. A positive imbalance makes Vzz more positive, but uneven p orbitals, which aren't counted, often outweigh it.", "The gradient at Pt is what is left of large parts that cancel.", "At Sc1, Sc2 and Co, a coarser mesh of k-points may change the gradient by up to a quarter, or by 0.04 × 10²¹ V/m² where it is small.", "Where the asymmetry is near 1, Vzz's sign and axis say little."]}, "run_times": {"this_property": ["r²SCAN single point with electric field gradients, 3 runs (14 atoms, 686 k-points, spin-polarised): 1.7 to 3.5 min each on 16 vCPUs (Intel Xeon), summing to 8.5 min.", "r²SCAN search for the lowest filling of the orbitals with electric field gradients (14 atoms, 686 k-points, spin-polarised): 4.0 min on 16 vCPUs (Intel Xeon).", "r²SCAN single point with electric field gradients on a coarser k-mesh as a check (14 atoms, 336 k-points, spin-polarised): 60 s on 16 vCPUs (Intel Xeon).", "r²SCAN single point (14 atoms, 432 k-points, spin-polarised): 1.9 min on 16 vCPUs (AMD EPYC).", "Together these used 4.1 vCPU-hours."]}}